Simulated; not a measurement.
{"formula": "TmMo6Se8", "space_group": "R-3", "property": "surface energy and work function", "of": {"face": "(0 1 -1 2)", "termination": "Se, with Se at 0.09 Å and Mo at 0.90 Å beneath it as cut"}, "method": {"name": "r²SCAN on a slab", "program": "our DFT code", "known_error": "In our r²SCAN tests, work functions were 0.2 eV too low on average and up to 0.7 (37 faces of 16 crystals), and five elements' mean surface energies within 21% of measurement; compounds' are untested."}, "notes": ["The surface stress is rough: in our test on one face of a metal, it went from 0.8 to 1.9 N/m with the mesh and the thickness.", "The cut isn't flat, but goes round some atoms.", "The slab is bare and stoichiometric. A learned potential (PET-OMat) chose its cut and starting positions, from which r²SCAN relaxed it. A reconstruction may have been missed, and no other thickness was tried.", "The remaining notes are on the crystal's structure and ground state.", "Tm is calculated as trivalent, with its 4f electrons held in the core, so their moment and levels are left out. Its PAW file is pslibrary's, regenerated with an added f projector that was set by agreement with VASP."], "structure": {"cell": {"a": 9.494, "c": 11.75}, "sites": [["Tm", "3a", 0, 0, 0], ["Mo", "18f", 0.0181, 0.17, 0.4057], ["Se", "6c", 0, 0, 0.2351], ["Se", "18f", 0.0067, 0.6259, 0.7483]], "relaxed_in": "r²SCAN", "starting_structure": "a calculated one from the Materials Project", "slab": {"atoms": 45, "thickness_A": 14.3, "surface_cell": {"a": 6.74, "b": 9.49, "gamma": 90.0}}}, "values": {"surface_energy_J_per_m2": 0.58, "work_function_eV": 5.11, "tensile_surface_stress_averaged_over_directions_N_per_m": 0.9, "outer_atoms_move_out_from_slab_middle_A": {"Se": 0.15}}, "ground_state": {"method": "r²SCAN", "program": "our DFT code", "energy_above_hull_meV_per_atom": 27, "magnetic_order_without_4f_moments": "none"}, "notes_on_the_results": {"notes": ["The cut breaks 6.3 Mo–Se (2.75 Å) and 6.3 Tm–Se (2.76 to 3.08 Å) bonds per nm², for the two new faces together.", "The remaining notes are on the crystal's structure and ground state.", "The ground state's Fermi level lies about 0.2 eV below a gap of about 1.0 eV, with 1 hole between them for every 15 atoms."]}, "run_times": {"this_property": ["The learned potential PET-OMat, first guess at the structure, which DFT may not use (15 atoms): 11 s on 4 vCPUs (AMD EPYC).", "The learned potential PET-OMat, screening and relaxations of candidate slabs, 3 runs (at most 112 atoms): from 84 s (1 face) to 7.0 min (15 faces) on 16 vCPUs (AMD EPYC), summing to 10 min.", "Our DFT code, r²SCAN relaxation in a fixed cell, 3 runs (cell with vacuum, 6 steps): from 74 s to 1.9 min (both of those: 45 atoms, 24 k-points) on 16 vCPUs (AMD EPYC), summing to 4.8 min.", "Our DFT code, r²SCAN single point, 6 runs: from 48 s (15 atoms, 756 k-points) to 2.8 min (60 atoms, 45 k-points, cell with vacuum) on 16 vCPUs (AMD EPYC), summing to 9.5 min.", "Together these used 6.6 vCPU-hours.", "These runs were for 3 cuts of its faces together."]}}